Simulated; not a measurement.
{"formula": "Li2InGaTe4", "space_group": "I-4", "property": "band gap under pressure", "method": {"name": "r²SCAN+rVV10, from cells of slightly less and more volume with the shape and atoms relaxed, at 0 K", "program": "our DFT code", "known_error": "In our tests of r²SCAN on nine mostly stiff crystals without moments, the gap's dE/d ln V was on average 1.0 eV from the measured one and its dE/dP 7 meV per GPa, though a soft crystal's error per GPa can be many times that."}, "notes": ["The slopes leave out spin–orbit coupling, which can change them.", "The remaining notes are on the crystal's structure and ground state.", "The gap in r²SCAN+rVV10 is typically 20 to 30% too narrow, by our tests.", "With spin–orbit coupling a gap in r²SCAN+rVV10 is usually too narrow, so it needn't be nearer the real one than the gap without."], "structure": {"cell": {"a": 6.387, "c": 12.185}, "sites": [["Li", "2a", 0, 0, 0], ["Li", "2c", 0, 0.5, 0.25], ["In", "2b", 0, 0, 0.5], ["Ga", "2d", 0, 0.5, 0.75], ["Te", "8g", 0.2361, 0.2539, 0.8699]], "relaxed_in": "r²SCAN+rVV10", "starting_structure": "a calculated one from the Open Quantum Materials Database"}, "values": {"gap_slope_with_pressure_meV_per_GPa": null, "gap_slope_with_log_volume_eV": null, "least_direct_gap_slope_with_log_volume_eV": -2.91, "hydrostatic_bulk_modulus_GPa": 29.4}, "ground_state": {"method": "r²SCAN+rVV10", "program": "our DFT code", "energy_above_hull_meV_per_atom": 1, "band_gap_eV": 2.08, "band_gap_with_spin_orbit_eV": 1.81, "magnetic_order": "none"}, "repeats": [{"of": "a calculation under pressure", "report": ["Where the record gives no value, any figure that this repeat has for it isn't a value either.", "This is VASP's calculation of the response to pressure, in r²SCAN+rVV10, after the crystal was relaxed again.", "Under pressure: with 2% less and more volume (steps of 0.02 in ln V), and the shape and atoms relaxed, the pressure changes by +0.62 and −0.54 GPa, which is a bulk modulus of 29.0 GPa.", "The r²SCAN+rVV10 gap changes by +35 meV when squeezed and by −56 meV when stretched. Those make no single slope, as the bottom of the conduction bands moves to another k-point when squeezed. The squeezed side alone gives a dE/d ln V of −1.77 eV and the stretched side −2.80, and neither counts as a result.", "The least direct gap changes by +59 meV when squeezed and by −56 meV when stretched, so its dE/d ln V is −2.88 eV and its dE/dP is 99.3 meV per GPa.", "In our tests in r²SCAN, its moduli then differed from our DFT code's by 3 to 7%.", "To allow for noise, this repeat takes a kink 1.5 times as large as a first run would. It may leave a strained cell's shape less fully relaxed, and doesn't refine its search for the band edges."], "run_times": {"this_calculation": ["The learned potential PET-OMat, finite-difference Hessian to precondition DFT's relaxation, 4 runs (8 atoms): 7 to 11 s each on 4 vCPUs (Intel Xeon), summing to 33 s."]}}], "notes_on_the_results": {"notes": ["With 2% less and more volume (steps of 0.02 in ln V), and the shape and atoms relaxed, the pressure changes by +0.61 and −0.57 GPa, which is a bulk modulus of 29.4 GPa. Each 1% of volume changes a by 0.40% and c by 0.21%.", "The r²SCAN+rVV10 gap changes by +14 meV when squeezed and by −59 meV when stretched. Those make no single slope, as the bottom of the conduction bands moves to another k-point when squeezed. The squeezed side alone gives a dE/d ln V of −0.68 eV and the stretched side −2.93, and neither counts as a result.", "The least direct gap changes by +58 meV when squeezed and by −59 meV when stretched, so its dE/d ln V is −2.91 eV and its dE/dP is 99.0 meV per GPa."]}, "run_times": {"this_property": ["Our DFT code, r²SCAN+rVV10 relaxation in a fixed cell, 5 runs (8 atoms, 144 k-points): from 8 s (2 steps) to 22 s (1 step) on 16 vCPUs (Intel Xeon), summing to 71 s.", "Our DFT code, r²SCAN+rVV10 single point with band energies, 3 runs (8 atoms, 36 k-points, bands at 37 k-points): 16 to 17 s each on 4 vCPUs (Intel Xeon), summing to 49 s.", "Together these used 22 vCPU-minutes."]}}